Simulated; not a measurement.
{"formula": "C12H8BrCuN2", "space_group": "P-1", "property": "band gap under pressure", "method": {"name": "r²SCAN+rVV10, from cells of slightly less and more volume with the shape and atoms relaxed, at 0 K", "program": "dft", "known_error": "In our tests of r²SCAN on nine mostly stiff crystals without moments, the gap's dE/d ln V was on average 1.0 eV from the measured one and its dE/dP 7 meV per GPa, though a soft crystal's error per GPa can be many times that."}, "notes": ["The remaining notes are on the crystal's structure and ground state.", "r²SCAN+rVV10 puts Cu's and Ag's filled d levels too high, so such a compound's gap is typically 0.6 to 1.1 eV too narrow, and can close."], "caution": "Some of these results are doubtful; see the notes after them.", "structure": {"cell": {"a": 7.119, "b": 8.788, "c": 9.349, "alpha": 83.82, "beta": 82.63, "gamma": 71.26}, "sites": [["N", "2i", 0.1564, 0.3456, 0.2699], ["N", "2i", 0.3148, 0.1987, 0.9267], ["H", "2i", 0.0716, 0.7546, 0.6975], ["H", "2i", 0.129, 0.0572, 0.9633], ["H", "2i", 0.1581, 0.3128, 0.6864], ["H", "2i", 0.3055, 0.8745, 0.7703], ["H", "2i", 0.3866, 0.4432, 0.2574], ["H", "2i", 0.4053, 0.0697, 0.3848], ["H", "2i", 0.4004, 0.4214, 0.5252], ["H", "2i", 0.4786, 0.6788, 0.121], ["Cu", "2i", 0.1529, 0.356, 0.0611], ["C", "2i", 0.0278, 0.2654, 0.5067], ["C", "2i", 0.032, 0.2815, 0.356], ["C", "2i", 0.1177, 0.7935, 0.4101], ["C", "2i", 0.162, 0.3182, 0.5699], ["C", "2i", 0.2521, 0.8348, 0.3421], ["C", "2i", 0.2591, 0.0733, 0.8978], ["C", "2i", 0.2873, 0.3934, 0.3314], ["C", "2i", 0.294, 0.3805, 0.4798], ["C", "2i", 0.3571, 0.9735, 0.7884], ["C", "2i", 0.4156, 0.8727, 0.262], ["C", "2i", 0.4772, 0.2221, 0.8506], ["C", "2i", 0.481, 0.9979, 0.2951], ["Br", "2i", 0.2043, 0.6211, 0.9665]], "relaxed_in": "r²SCAN+rVV10", "starting_structure": "a measured one from the Crystallography Open Database"}, "values": {"gap_slope_with_pressure_meV_per_GPa": null, "gap_slope_with_log_volume_eV": null, "least_direct_gap_slope_with_log_volume_eV": null, "hydrostatic_bulk_modulus_GPa": null}, "ground_state": {"method": "r²SCAN+rVV10", "program": "dft", "energy_above_hull_meV_per_atom": 307, "band_gap_eV": 1.15, "magnetic_order": "none"}, "notes_on_the_results": {"notes": ["Under pressure the structure rearranges, with atoms moving by up to 0.14 Å, so the numbers that follow may be far off, and don't count as results. With 2% less and more volume (steps of 0.02 in ln V), and the shape and atoms relaxed, the pressure changes by +0.17 and −0.16 GPa, which is a bulk modulus of 8.3 GPa. Each 1% of volume changes a by 0.20%, b by 0.50% and c by 0.56%, and the angles too. The r²SCAN+rVV10 gap changes by −8 meV when squeezed and by +19 meV when stretched. Those make no single slope. The squeezed side alone gives a dE/d ln V of 0.39 eV and the stretched side 0.94, and neither counts as a result. The least direct gap changes by −6 meV when squeezed and by +19 meV when stretched. Those make no single slope. The squeezed side alone gives a dE/d ln V of 0.32 eV and the stretched side 0.93, and neither counts as a result.", "The remaining notes are on the crystal's structure and ground state.", "Its volume ends 5% smaller than in the measured structure from which it began. The calculation leaves out thermal and zero-point expansion."]}, "run_times": {"this_property": ["r²SCAN+rVV10 relaxation in a fixed cell, 11 runs (48 atoms, 72 k-points): from 21 s (1 step) to 1.9 min (7 steps) on 16 vCPUs, summing to 11 min.", "r²SCAN+rVV10 single point with band energies, 3 runs (48 atoms, 24 k-points): from 25 s (bands at 65 k-points) to 26 s (bands at 66 k-points) on 16 vCPUs (AMD EPYC), summing to 76 s.", "Together these used 3.3 vCPU-hours."]}}